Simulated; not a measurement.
{"formula": "NbNi4Al5", "space_group": "P4/mmm", "property": "Bader charges", "method": {"name": "r²SCAN, with Bader's analysis of the density", "program": "our DFT code", "known_error": "In our tests on over 100 crystals, our DFT code's and VASP's mean charges of an element differed by 0.01 e in the median, and by about 0.3 e at most, in perchlorates, where our DFT code's match a calculation with all the electrons."}, "notes": ["Sites are numbered by element in the order of the structure's list, and are given only where an element's atoms differ by 0.05 e or more.", "A Bader charge is not an oxidation state: in a salt it's usually smaller, and in an alloy it also counts how the atoms share the space.", "Our own script averages the atoms' charges, and gives any maximum of the density on a bond between two like atoms of a non-metal or metalloid to those atoms.", "Electrons between the atoms, as in an electride, count as an atom's unless the density has a maximum there."], "values": {"mean_charges_e": {"Nb": 0.06, "Ni": -1.94, "Al": 1.54}, "charges_of_unlike_sites_e": {"Ni1": -2.01, "Ni2": -1.87, "Al1": 1.89, "Al2": 1.04, "Al3": 1.88}, "mean_basin_volumes_Å3": {"Nb": 18.2, "Ni": 18.1, "Al": 7.3}}, "structure": {"cell": {"a": 2.864, "c": 15.481}, "sites": [["Nb", "1a", 0, 0, 0], ["Ni", "2g", 0, 0, 0.2223], ["Ni", "2g", 0, 0, 0.4079], ["Al", "1d", 0.5, 0.5, 0.5], ["Al", "2h", 0.5, 0.5, 0.1313], ["Al", "2h", 0.5, 0.5, 0.3149]], "relaxed_in": "r²SCAN", "starting_structure": "a calculated one from the Alexandria database"}, "ground_state": {"method": "r²SCAN", "program": "our DFT code", "energy_above_hull_meV_per_atom": 25, "magnetic_order": "none"}, "run_times": {"this_property": ["Our DFT code, r²SCAN single point with Bader charges (10 atoms, 676 k-points): 18 s on 4 vCPUs (AMD EPYC)."]}}